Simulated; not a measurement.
{"formula": "YMnIn5", "space_group": "P4/mmm", "property": "magnetic ground state among collinear orders", "method": {"name": "r²SCAN", "program": "dft", "known_error": "On metals of V to Ni other than oxides and halides in our tests, it told rightly whether a magnet has a net moment or is an antiferromagnet in 82 of 96, made strong magnets' net moments 14% too large on average, and gave moments to 13 of 22 that have no magnetic order. Its competing phases and elements may have used any of our builds. Put on one zero, their energies agreed within 0.13 meV per atom in nine of ten, but about one magnetic run in fifty ended in another state."}, "notes": ["The moments are spins alone, and a site's is that within a sphere whose radius is about 0.4 of its atom's shortest bond.", "Plain r²SCAN's moments in the antiferromagnetic metals that we tested were about right where the measured ones are large, but 1 to 2 μB too high where those are about 2 μB or less. Plain r²SCAN also gives moments, small or large, to many metals that have no magnetic order."], "caution": "Some of these results are doubtful; see the notes after them.", "structure": {"cell": {"a": 4.696, "c": 7.52}, "sites": [["Y", "1a", 0, 0, 0], ["Mn", "1b", 0, 0, 0.5], ["In", "1c", 0.5, 0.5, 0], ["In", "4i", 0, 0.5, 0.299]], "relaxed_in": "r²SCAN", "starting_structure": "a calculated one from the Alexandria database"}, "values": {"magnetic_order": "antiferromagnetic", "kind_of_order_is_decided_in_this_method": true, "net_moment_μB_per_formula_unit": 0.0, "site_moments_μB": {"Y": [0.13, -0.13], "Mn": [3.65, -3.65]}, "list_of_orders": [{"order": "the ground state's order (spins opposed in all of the Mn–Mn pairs at 4.68 Å and none at 7.58 Å)", "energy_meV_per_magnetic_atom": -62}, {"order": "spins opposed in half of the Mn–Mn pairs at 4.68 Å and none at 7.58 Å", "energy_meV_per_magnetic_atom": -32}, {"order": "spins opposed in all of the Mn–Mn pairs at 4.68 Å and all at 7.58 Å", "energy_meV_per_magnetic_atom": -30}, {"order": "spins opposed in none of the Mn–Mn pairs at 4.68 Å and all at 7.58 Å", "energy_meV_per_magnetic_atom": -21}, {"order": "parallel spins", "energy_meV_per_magnetic_atom": 0}]}, "ground_state": {"method": "r²SCAN", "program": "dft", "energy_above_hull_meV_per_atom": 0}, "notes_on_the_results": {"notes": ["By their coarse meshes of k-points, the list's energies can be several meV off.", "Spins are opposed in all of the Mn–Mn pairs at 4.70 Å and in none at 6.64 Å. The spins form alternating (110) layers, 3.3 Å apart.", "This is the lowest state found from six collinear starts. The list's distances and energies, per Mn, are from rougher runs with fewer k-points, on the structure relaxed from parallel spins. With the two compared states relaxed and with the full k-points, this state lies 66 meV per Mn below parallel spins. The list leaves out further states, from +40 up."]}}